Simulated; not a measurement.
{"formula": "Cs2LaTa6O3Br15", "space_group": "P-31c", "property": "relaxed structure and formation energy", "method": {"name": "r²SCAN+rVV10", "program": "dft"}, "notes": ["A learned potential took the relaxation's first steps, and DFT finished it. No distortion of lower symmetry was looked for, except any that an order of spins or orbitals brings, so the crystal may be unstable against one.", "The values with spin–orbit coupling rest on a further run, with no atom moved. All the others leave it out.", "The hull is built from a list of measured and predicted phases of these elements, in the same method. Most of those were relaxed by a learned potential and then loosely by DFT, which in a few left the potential's cell as it was.", "In our tests the cohesive energies of 22 transition metals missed by 0.4 eV per atom on average, and a compound carries its elements' errors in proportion.", "A label such as Br1 counts that element's sites, in the structure's order.", "Our list of phases has no other structure of this formula, so none was compared.", "The gap of a halide in r²SCAN+rVV10 is typically 25 to 35% too narrow, by our tests.", "With spin–orbit coupling a gap in r²SCAN+rVV10 is usually too narrow, so it needn't be nearer the real one than the gap without."], "caution": "Some of these results are doubtful; see the notes after them.", "structure": {"cell": {"a": 9.525, "c": 17.85}, "sites": [["Cs", "4f", "1/3", "2/3", 0.5492], ["La", "2c", "1/3", "2/3", 0.25], ["Ta", "12i", 0.0164, 0.1888, 0.1855], ["O", "6h", 0.1801, 0.8199, 0.25], ["Br", "6h", 0.7856, 0.2144, 0.25], ["Br", "12i", 0.019, 0.2237, 0.9156], ["Br", "12i", 0.075, 0.4715, 0.1161]], "relaxed_in": "r²SCAN+rVV10", "before_relaxation": {"source": "a calculated one from the Materials Project", "space_group": "P-31c", "cell": {"a": 9.661, "c": 18.717}, "sites": [["Cs", "4f", "1/3", "2/3", 0.5448], ["La", "2c", "1/3", "2/3", 0.25], ["Ta", "12i", 0.0166, 0.1883, 0.1881], ["O", "6h", 0.1799, 0.8201, 0.25], ["Br", "6h", 0.7872, 0.2128, 0.25], ["Br", "12i", 0.0185, 0.2209, 0.9095], ["Br", "12i", 0.0751, 0.4689, 0.1205]]}}, "values": {"formation_energy_eV_per_atom": -1.717, "energy_above_hull_meV_per_atom": 0, "cohesive_energy_eV_per_atom": 4.92, "band_gap_eV": 1.46, "gap_is_direct": false, "least_direct_gap_eV": 1.48, "density_g_per_cm3": 6.48, "volume_Å3_per_atom": 25.97, "magnetic_order": "none", "formation_energy_with_spin_orbit_eV_per_atom": -1.713, "band_gap_with_spin_orbit_eV": 1.34, "least_direct_gap_with_spin_orbit_eV": 1.34, "dimensions_of_bonding": 3, "is_polar": false, "nearest_neighbours_Å": {"Ta–O": 1.97, "La–O": 2.53, "Ta–Br": 2.6, "Cs–Br": 3.63}, "neighbours": {"Cs": "12 Br at 3.63 to 4.09 Å [3 more Br at 4.64 Å]", "La": "3 O at 2.53 Å and 6 Br at 3.26 Å", "Ta": "1 O at 1.97 Å, 4 Br at 2.60 to 2.76 Å and 4 Ta (1 at 2.74, 2 at 2.99 and 1 at 3.02 Å)", "O": "2 Ta at 1.97 Å (88° apart) and 1 La at 2.53 Å", "Br1": "2 Ta at 2.60 Å (71° apart) and 2 Cs at 4.09 Å", "Br2": "2 Ta at 2.62 and 2.63 Å (69° apart) and 1 Cs at 3.81 Å", "Br3": "1 Ta at 2.76 Å, 1 La at 3.26 Å and 2 Cs at 3.63 and 3.69 Å"}, "lowest_mixture_of_other_formulas": [{"formula": "CsLaTa6Br18", "space_group": "P-31c", "share_of_atoms": 0.55, "formation_energy_eV_per_atom": -1.318, "structure_is_from": "the Materials Project"}, {"formula": "Cs2Ta3Br9", "space_group": "C2/m", "share_of_atoms": 0.148, "formation_energy_eV_per_atom": -1.336, "structure_is_from": "Alexandria"}, {"formula": "Cs2LaBr5", "space_group": "Pnma", "share_of_atoms": 0.127, "formation_energy_eV_per_atom": -2.219, "structure_is_from": "the Materials Project"}, {"formula": "Ta2O5", "space_group": "C2/c", "share_of_atoms": 0.089, "formation_energy_eV_per_atom": -3.132, "structure_is_by_analogy": true}, {"formula": "Ta4O5", "space_group": "P4_2/nmc", "share_of_atoms": 0.086, "formation_energy_eV_per_atom": -2.482, "structure_is_by_analogy": true}], "energy_above_that_mixture_meV_per_atom": -21}, "notes_on_the_results": {"notes": ["Through its 3 O and 6 Br, La shares edges with 6 Ta. Through its 1 O and 4 Br, Ta shares an edge with 1 La, and corners with 4 Ta (Ta–O/Br–Ta 69 to 88°). That count leaves out Cs.", "The formation energy is relative to bcc Cs, double hcp La, bcc Ta, O₂ molecules and solid Br₂.", "The relaxed crystal is itself among the listed phases, one from the Materials Project, and the Materials Project or the COD lists a sample in its space group.", "No moments survive from a start with parallel spins.", "The band gap is indirect, from M to Γ. The least direct gap lies at Γ.", "Its band edges weren't searched for again with spin–orbit coupling, so its gap with that may be too wide."], "on_the_method": {"known_error": "On compounds with a large volume per atom in our tests, it missed measured formation enthalpies by 0.06 eV per atom and volumes by 1.7% on average. Its competing phases and elements may have used any of our builds. Put on one zero, their energies agreed within 0.13 meV per atom in nine of ten, but about one magnetic run in fifty ended in another state."}}, "run_times": {"relaxation_and_ground_state": ["The learned potential PET-MAD, first guess at the structure, which DFT may not use (54 atoms): 12 s on 4 vCPUs (AMD EPYC).", "r²SCAN+rVV10 single point, 3 runs (54 atoms): from 9 s (2×2×2 k-mesh) to 20 s (48 k-points) on 16 vCPUs (AMD EPYC), summing to 49 s.", "r²SCAN+rVV10 relaxation (54 atoms, 12 k-points, 6 steps): 27 s on 16 vCPUs (AMD EPYC).", "r²SCAN+rVV10 single point with band energies, 2 runs (54 atoms, 12 k-points): 17 s (bands at 18 k-points) and 20 s (bands at 9 k-points) on 16 vCPUs (AMD EPYC).", "r²SCAN+rVV10+SOC single point with band energies (54 atoms, 2×2×2 k-mesh, bands at 6 k-points): 33 s on 16 vCPUs (AMD EPYC).", "Together these used 40 vCPU-minutes."]}}